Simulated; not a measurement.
{"formula": "Cu2Ag", "space_group": "I4/mmm", "property": "plasma frequency and Fermi velocity", "method": {"name": "r²SCAN", "program": "The DFT code and BoltzTraP2 26.3.1", "known_error": "In our tests on 28 metals, its plasma frequencies missed the measured ones by 13% in the median and were mostly too high, most of all in the magnets Fe and FeSn, at 1.7 and 2.6 times the measured."}, "notes": ["BoltzTraP2 interpolated the bands from 2775 irreducible k-points. The sums over the Fermi surface are at 300 K, without spin–orbit coupling. The plasma frequency is Drude's, unscreened. All electrons are taken to have one mean free path λ, which isn't calculated. Correlations that make electrons heavier are left out."], "values": {"plasma_frequency_eV": 8.41, "rms_fermi_velocity_1e5_m_per_s": 11.2, "resistivity_times_mean_free_path_1e-16_ohm_m2": 8.01, "lowest_plasma_frequency_eV": 8.24, "highest_plasma_frequency_eV": 8.49, "resistivity_times_mean_free_path_along_best_axis_1e-16_ohm_m2": 7.59, "resistivity_times_mean_free_path_along_worst_axis_1e-16_ohm_m2": 9.01}, "structure": {"cell": {"a": 2.842, "c": 29.895}, "sites": [["Cu", "4e", 0, 0, 0.1309], ["Cu", "4e", 0, 0, 0.2262], ["Cu", "4e", 0, 0, 0.3214], ["Ag", "2a", 0, 0, 0], ["Ag", "4e", 0, 0, 0.4292]], "relaxed_in": "r²SCAN", "starting_structure": "a calculated one from the Open Quantum Materials Database"}, "ground_state": {"method": "r²SCAN", "program": "dft", "energy_above_hull_meV_per_atom": 52, "magnetic_order": "none"}, "notes_on_the_results": {"notes": ["The plasma frequency is 8.49 eV in the ab plane and 8.24 along c, with a root mean square of 8.41. On their own k-mesh, these sums have 0.29 states per eV and atom at the Fermi level.", "The resistivity times λ is 7.59 × 10⁻¹⁶ Ω m² in the ab plane and 9.01 along c, with a harmonic mean of 8.01."]}, "run_times": {"this_property": ["r²SCAN single point with band energies (9 atoms, 400 k-points, bands at 70 k-points): 14 s on 4 vCPUs (AMD EPYC).", "r²SCAN single point with band energies, 12 runs (9 atoms, 400 k-points): from 10 s (bands at 198 k-points) to 19 s (bands at 694 k-points) on 16 vCPUs (AMD EPYC), summing to 2.9 min.", "BoltzTraP2, band interpolation and Boltzmann transport, 5 runs (9 atoms, 9 bands): from 15 s (70 irreducible k-points) to 69 s (2,775 irreducible k-points) on 4 vCPUs (Intel Xeon), summing to 2.4 min.", "Together these used 57 vCPU-minutes."]}}